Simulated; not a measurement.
{"formula": "AmTc2O8", "space_group": "P-3m1", "property": "Bader charges", "method": {"name": "r²SCAN+rVV10, with Bader's analysis of the density", "program": "our DFT code", "known_error": "In our tests on over 100 crystals, our DFT code's and VASP's mean charges of an element differed by 0.01 e in the median, and by about 0.3 e at most, in perchlorates, where our DFT code's match a calculation with all the electrons."}, "notes": ["Sites are numbered by element in the order of the structure's list, and are given only where an element's atoms differ by 0.05 e or more.", "A Bader charge is not an oxidation state: in a salt it's usually smaller, and in an alloy it also counts how the atoms share the space.", "Our own script averages the atoms' charges, and gives any maximum of the density on a bond between two like atoms of a non-metal or metalloid to those atoms.", "Electrons between the atoms, as in an electride, count as an atom's unless the density has a maximum there.", "The values leave out spin–orbit coupling.", "The remaining notes are on the crystal's structure and ground state.", "Nearly all the compounds of Am from which the hull is built are copies of like elements' compounds, so a missing competing phase is likelier than usual.", "A partly filled 5f shell has several states in r²SCAN, and a calculation can end in one that is up to 0.1 eV per atom above the lowest, with another gap and another ranking of the magnetic orders. In our tests against measurement, r²SCAN bound trivalent americium too weakly, by about 0.8 eV for each Am atom, and tetravalent by 0.4. So it can make americium divalent where it really isn't.", "The ground state's moments on americium are the spins alone, without the orbital moments that spin–orbit coupling brings. In trivalent americium, the usual kind, the orbital moment cancels the spin, so americium may really have no moment.", "r²SCAN puts the filled 5f levels of americium too high and the empty ones too low, which can close a gap, and then makes its magnetic order unreliable.", "Without a U, r²SCAN+rVV10 can turn an insulating oxide or halide with moments into a metal.", "r²SCAN+rVV10 can give a metal moments that are too large, or that the real one lacks, and can choose the wrong order."], "structure": {"cell": {"a": 6.319, "c": 4.891}, "sites": [["Am", "1a", 0, 0, 0], ["Tc", "2d", "1/3", "2/3", 0.3619], ["O", "2d", "1/3", "2/3", 0.7086], ["O", "6i", 0.1818, 0.8182, 0.2535]], "relaxed_in": "r²SCAN+rVV10", "starting_structure": "a guess, made by putting other elements into another crystal's structure, with its cell estimated from like compounds, by learned potentials and a fit to DFT's volumes"}, "values": {"mean_charges_e": {"Am": 2.14, "Tc": 2.55, "O": -0.9}, "charges_of_unlike_sites_e": {"O1": -0.78, "O2": -0.94}, "mean_basin_volumes_Å3": {"Am": 19.2, "Tc": 10.9, "O": 16.0}}, "ground_state": {"method": "r²SCAN+rVV10", "program": "our DFT code", "energy_above_hull_meV_per_atom": 16, "magnetic_order": "ferromagnetic"}, "notes_on_the_results": {"notes": ["The remaining notes are on the crystal's structure and ground state.", "The crystal's relaxation began in space group P-3 with 11 atoms in the primitive cell, and ended within 0.03 Å of the higher symmetry of space group P-3m1.", "Spin–orbit coupling takes the ground state's density of states at the Fermi level from 0.18 to 0.23 per eV per atom."]}, "run_times": {"this_property": ["Our DFT code, r²SCAN+rVV10 single point with Bader charges (11 atoms, 588 k-points, spin-polarised): 58 s on 16 vCPUs (Intel Xeon)."]}}